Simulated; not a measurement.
{"formula": "AcBi3S6", "space_group": "P2_1/m", "property": "point defect", "of": {"defect": "Bi on Ac's site"}, "method": {"name": "HSE06 supercell at one k-point, with the atoms held where r²SCAN+rVV10 left them after a search in PBEsol, and corrected for its size", "program": "VASP 6.6.1, with our DFT code for the band gap and the permittivities, and pydefect 0.10.1 for the correction", "known_error": "This sort of defect wasn't checked systematically, but donors' levels deeper than 0.1 eV were 0.3 eV from measured ones on average, and anion vacancies' 0.5 eV."}, "notes": ["Charges from +2 to 0 were calculated, in a supercell of 60 atoms whose images lie 11.6 Å apart. There, at one mean-value k-point, away from Γ, VASP relaxed ten defect structures with PBEsol, and then, with r²SCAN+rVV10, the best at each charge that the defect held. A relaxation stops, often at its first step in the second functional, once it is predicted to gain under 4 meV more in the first or 8 meV in the second, and that gain is counted. One that runs out of steps may have up to 50 meV left. The size correction (after Kumagai and Oba) uses a static permittivity of 22 to 51 by axis.", "Only the nearest neighbours are listed, so longer bonds may be left out.", "The remaining notes are on the crystal's structure and ground state.", "Without spin–orbit coupling, the gap in r²SCAN+rVV10 of a compound of Pb, Bi or Po can be far wider than the real one, as it is in PbTe and Bi₂Te₃.", "With spin–orbit coupling a gap in r²SCAN+rVV10 is usually too narrow, so it needn't be nearer the real one than the gap without."], "caution": "Some of these results are doubtful; see the notes after them.", "structure": {"cell": {"a": 11.604, "b": 4.088, "c": 11.766, "beta": 107.63}, "sites": [["Bi", "2e", 0.0551, 0.25, 0.1645], ["Bi", "2e", 0.3445, 0.25, 0.9042], ["Bi", "2e", 0.814, 0.25, 0.5206], ["Ac", "2e", 0.4545, 0.25, 0.3059], ["S", "2e", 0.0256, 0.25, 0.3835], ["S", "2e", 0.0996, 0.25, 0.9259], ["S", "2e", 0.3816, 0.25, 0.5353], ["S", "2e", 0.5745, 0.25, 0.8969], ["S", "2e", 0.6994, 0.25, 0.2486], ["S", "2e", 0.7572, 0.25, 0.7247]], "relaxed_in": "r²SCAN+rVV10", "starting_structure": "a calculated one from the Open Quantum Materials Database"}, "values": {"host_band_gap_eV": 2.04, "stable_charges": [0], "further_charges_may_be_stable": true, "transition_levels": []}, "ground_state": {"method": "r²SCAN+rVV10", "program": "our DFT code", "energy_above_hull_meV_per_atom": 0, "magnetic_order": "none"}, "notes_on_the_results": {"notes": ["VASP then ran HSE06 on one of the defect's structures and on the perfect cell, with the atoms held. Those are the states that were stable in r²SCAN or might become so, and the hybrid hasn't tested any other charge. The valence-band top is the perfect cell's highest level, moved by r²SCAN's step from its k-point to the true top, and the gap of 2.0 eV is HSE06's by our DFT code. These values leave out spin–orbit coupling, which narrows the ground state's gap by 0.62 eV.", "The defect is neutral at every Fermi level, with no level found in the gap. No positive state was found to be stable in the gap. No negative state was found to be stable in the gap.", "Counting from the valence-band top, the study from r²SCAN+rVV10's energies, in the same gap, has no level in the gap.", "At a charge of 0, it has 4 S at 2.68 to 2.88 Å, where Ac had 8 S at 3.02 to 3.13 Å (of which 4 S are now 3.29 to 3.36 Å away), and lies 0.3 Å off the site.", "No run was made at a negative charge, since the search stops where PBEsol shows no level of the defect's own for more electrons, so such a state isn't ruled out."]}, "run_times": {"this_property": ["Our DFT code, r²SCAN single point, 2 runs (20 atoms): 63 s (18 k-points) and 72 s (84 k-points) on 4 vCPUs (Intel Xeon).", "Our DFT code, r²SCAN single point with band energies, 3 runs (20 atoms, 18 k-points): from 47 s (bands at 35 k-points) to 75 s (bands at 67 k-points) on 4 vCPUs (Intel Xeon), summing to 3.2 min.", "Our DFT code, r²SCAN single point with band energies (20 atoms, 48 k-points, bands at 4 k-points): 26 s on 16 vCPUs (Intel Xeon).", "Our DFT code, HSE06 single point with band energies (20 atoms, 15 k-points, bands at 3 k-points): 1.9 min on 32 vCPUs (Intel Xeon).", "Our DFT code, r²SCAN DFPT Γ-point phonons, permittivity and Born charges with their ground state (20 atoms, 36 k-points, 144-point k-mesh for the field's response in a reduced basis): 36 min on 16 vCPUs (Intel Xeon).", "Our DFT code, r²SCAN DFPT permittivity and Born charges with their ground state (20 atoms, 120 k-points, 384-point k-mesh for the field's response in a reduced basis): 20 min on 16 vCPUs (Intel Xeon).", "pydefect, finite-size charge corrections, 5 runs: 2 to 3 s each on 4 vCPUs (AMD EPYC), summing to 11 s.", "Its runs, timed or not, include those on the perfect crystal, and the semilocal search for the defect's structures."]}}